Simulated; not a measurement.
{"formula": "HfFeGe", "space_group": "P4/nmm", "property": "magnetic ordering temperature, exchange couplings and magnons", "method": {"name": "r²SCAN linear response, with a classical Monte Carlo", "program": "The DFT code and UppASD 6.0.2"}, "notes": ["These values belong to the calculated collinear order, which may well not be the real one, and another order would have others.", "The spins are turned slightly, with all the electrons free to relax, and the energy is mapped on E = −Σ J e·e over pairs of unit vectors, so a positive J favours parallel spins.", "The Curie–Weiss temperature is much rougher than an ordering temperature, and can have the wrong sign where couplings compete.", "A coupling's neighbours are the number of such pairs that an atom of its first site has, on average.", "The values leave out spin–orbit coupling.", "The remaining notes are on the crystal's structure and ground state.", "r²SCAN puts the magnetic metals Cr, Fe and Co too low in energy beside many of their compounds, so one that has been made can seem unstable, most of all where that element is among its competing phases.", "r²SCAN can give a metal moments that are too large, or that the real one lacks, and can choose the wrong order."], "caution": "Some of these results are doubtful; see the notes after them.", "structure": {"origin_choice": 2, "cell": {"a": 3.715, "c": 6.929}, "sites": [["Hf", "2c", 0.25, 0.25, 0.3531], ["Fe", "2a", 0.75, 0.25, 0], ["Ge", "2c", 0.25, 0.25, 0.7544]], "relaxed_in": "r²SCAN", "starting_structure": "a calculated one from the Alexandria database"}, "values": {"curie_temperature_K": 915, "mean_field_temperature_K": 1700, "curie_weiss_temperature_K": 1700, "model_keeps_the_order": true, "magnon_bandwidth_meV": 719, "spin_wave_stiffness_meV_Å2": 358, "exchange_stiffness_pJ_per_m": 7.7, "mean_spins_with_what_they_induce_μB": {"Fe": 2.56}, "chief_couplings": [{"pair": "Fe–Fe", "distance_Å": 2.63, "neighbours": 4, "J_meV": 111.1}, {"pair": "Fe–Fe", "distance_Å": 3.72, "neighbours": 4, "J_meV": 3.3}, {"pair": "Fe–Fe", "distance_Å": 5.25, "neighbours": 4, "J_meV": -6.9}, {"pair": "Fe–Fe", "distance_Å": 7.88, "neighbours": 4, "J_meV": -8.4}, {"pair": "Fe–Fe", "distance_Å": 8.31, "neighbours": 8, "J_meV": 2.5}, {"pair": "Fe–Fe", "distance_Å": 9.08, "neighbours": 8, "J_meV": -2.4}, {"pair": "Fe–Fe", "distance_Å": 9.08, "neighbours": 8, "J_meV": -0.2}]}, "ground_state": {"method": "r²SCAN", "program": "dft", "energy_above_hull_meV_per_atom": 12, "magnetic_order": "ferromagnetic"}, "notes_on_the_results": {"notes": ["In this calculation it is a metal.", "All of one atom's couplings add up to: Fe +439 meV. The model fades them out between 12 and 24 Å, and each sum is of the faded ones, though the chief couplings are given whole.", "In the model this order is stable against every small turn, so no spiral, canting or other order lies lower.", "The magnons are from linear spin-wave theory without anisotropy. The higher magnons would be broadened by the electrons' spin flips.", "The response is on a k-mesh of 1,183 points, with a smearing of 0.1 eV.", "A metal's distant couplings converge slowly. In our test on 142 metals of up to 16 atoms, by the force theorem, a k-mesh 1.5 times as fine, with the couplings faded out by 36 Å, changed the mean-field temperature by a median 1%. It changed those stiffnesses and magnon speeds that we would give as values by a median 3%, and one in ten by over 14%, and it reversed the order's stability against small turns in 9 of the metals.", "The remaining notes are on the crystal's structure and ground state.", "The crystal lies 12 meV per atom above another structure of this formula, one from our own calculations in space group Pnma."]}, "run_times": {"this_property": ["r²SCAN single point (6 atoms, 150 k-points, spin-polarised, light settings): 6 s on 4 vCPUs (Intel Xeon).", "r²SCAN single point with exchange couplings (6 atoms, 1,183 k-points, spin-polarised): 12 min on 4 vCPUs (Intel Xeon).", "UppASD, classical Heisenberg Monte Carlo temperature scan with the model's ground state and spin waves (2 spins and 1,234 couplings per cell, supercells of some thousands of spins): 4.2 min on 4 vCPUs (AMD EPYC).", "Together these used 66 vCPU-minutes."]}}